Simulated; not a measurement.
{"formula": "Lu2CdS4", "space_group": "Fd-3m", "property": "electric field gradients and quadrupole couplings", "method": {"name": "r²SCAN", "program": "dft", "known_error": "In our tests on 74 crystals, 83 quadrupole couplings of various elements lay typically 10% from the measured ones, and within 25% four times in five, though small ones can be far off."}, "notes": ["The gradients are for atoms at rest. Vzz is the tensor's principal value of largest size. A coupling is the size of eQVzz/h, for the isotope's tabulated quadrupole moment Q (Stone, IAEA, INDC(NDS)-0833, 2021).", "Spin–orbit coupling is left out, which can move the gradients at and beside Lu. In our tests it moved some heavy elements' by next to nothing, and Bi's in Bi₂Se₃ by over half.", "The remaining notes are on the crystal's structure and ground state.", "The gap in r²SCAN is typically 20 to 30% too narrow, by our tests."], "caution": "The crystal's structure or ground state is in some doubt; see the notes after the results.", "structure": {"origin_choice": 2, "cell": {"a": 11.061}, "sites": [["Lu", "16c", 0, 0, 0], ["Cd", "8b", 0.375, 0.375, 0.375], ["S", "32e", 0.2418, 0.2418, 0.2418]], "relaxed_in": "r²SCAN", "starting_structure": "a measured one from the Crystallography Open Database"}, "values": {"sites": {"Lu": {"Vzz_1e21_V_per_m2": -0.84, "asymmetry": 0.0, "isotope": "175Lu", "quadrupole_coupling_size_MHz": 71.0, "highest_NQR_line_MHz": 15.2}, "Cd": {"Vzz_1e21_V_per_m2": 0.0}, "S": {"Vzz_1e21_V_per_m2": 5.36, "asymmetry": 0.0, "Vzz_axis": "along ⟨111⟩ (towards a neighbouring Cd)", "isotope": "33S", "quadrupole_coupling_size_MHz": 9.0, "highest_NQR_line_MHz": 4.5}}}, "ground_state": {"method": "r²SCAN", "program": "dft", "energy_above_hull_meV_per_atom": 0, "magnetic_order": "none"}, "notes_on_the_results": {"notes": ["Among the atoms of S, Vzz lies along 4 different directions.", "By Löwdin's projections, S's p orbital along the axis of Vzz holds 1.61 electrons, and the two across it 1.66 each on average. These counts move charge from anions to cations, so they compare only between sites with like neighbours, and to about 0.03 electron. In our tests an imbalance of under 0.2 electron followed the gradient poorly.", "The remaining notes are on the crystal's structure and ground state.", "Learned potentials relaxed some other structures of this formula and put them higher, and DFT didn't calculate them, so one may still be lower."]}, "run_times": {"this_property": ["r²SCAN single point with electric field gradients (14 atoms, 5×5×5 k-mesh): 10 s on 4 vCPUs (AMD EPYC).", "r²SCAN single point (14 atoms, 5×5×5 k-mesh): 14 s on 4 vCPUs (AMD EPYC).", "Together these used 96 vCPU-seconds."]}}